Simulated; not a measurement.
{"formula": "Cs2LiVS4", "space_group": "Fddd", "property": "dielectric response", "method": {"name": "r²SCAN perturbation theory for the field, and r²SCAN+rVV10 finite displacements for the vibrations, at 0 K", "program": "dft", "known_error": "In our tests against measurements, in r²SCAN, electronic permittivities under 5, in transition metals' compounds, were typically 10% off (4 crystals), and static ones under 20 were 4% off (85, mostly measured at room temperature)."}, "notes": ["The indices and the reflectance, at normal incidence, hold well below the gap and above the vibrations, and the polarisability is by Clausius and Mossotti's relation. A single permittivity is a mean over directions, and the single index and the reflectance follow from the mean electronic permittivity. The principal indices are listed lowest first, and the birefringence is their spread.", "Tensors have x along a and y in the plane of a and b, and a Born tensor is that of the atom at its site's listed position, with a row for each direction of the field.", "The listed frequencies are harmonic, at Γ and transverse, with each degenerate set given once. Stability away from Γ wasn't calculated.", "The remaining notes are on the crystal's structure and ground state.", "The gap in r²SCAN+rVV10 is typically 20 to 30% too narrow, by our tests."], "caution": "Some of these results are doubtful; see the notes after them.", "structure": {"origin_choice": 2, "cell": {"a": 5.831, "b": 13.601, "c": 24.207}, "sites": [["Cs", "16g", 0.125, 0.125, 0.4475], ["Li", "8a", 0.125, 0.125, 0.125], ["V", "8b", 0.125, 0.125, 0.625], ["S", "32h", 0.0921, 0.2847, 0.9257]], "relaxed_in": "r²SCAN+rVV10", "starting_structure": "a measured one from the Crystallography Open Database"}, "values": {"static_permittivity": 6.3, "electronic_permittivity": 3.65, "ionic_permittivity": 2.65, "refractive_index": 1.91, "principal_refractive_indices": [1.863, 1.897, 1.967], "birefringence": 0.104, "reflectance_below_the_gap": 0.098, "electronic_polarisability_Å3_per_formula_unit": 26.9, "static_permittivity_tensor": [[6.78, 0, 0], [0, 6.5, 0], [0, 0, 5.61]], "electronic_permittivity_tensor": [[3.87, 0, 0], [0, 3.6, 0], [0, 0, 3.47]], "born_charges_e": [{"site": "Cs", "mean": 1.33, "tensor": [[1.17, 0.06, 0], [0.11, 1.42, 0], [0, 0, 1.42]]}, {"site": "Li", "mean": 0.71, "tensor": [[1.63, 0, 0], [0, 0.26, 0], [0, 0, 0.23]]}, {"site": "V", "mean": 2.14, "tensor": [[2.66, 0, 0], [0, 2.07, 0], [0, 0, 1.68]]}, {"site": "S", "mean": -1.38, "tensor": [[-1.66, 0.73, -0.62], [0.63, -1.29, 0.64], [-0.5, 0.56, -1.19]]}], "infrared_active_frequencies_cm-1": [43, 45, 81, 86, 86, 90, 108, 128, 191, 193, 239, 320, 336, 434, 497, 501, 518], "permittivity_that_each_adds": [0.15, 0.19, 0.4, 0.72, 0.04, 0.64, 0.0, 0.0, 0.0, 0.0, 0.0, 0.0, 0.0, 0.34, 0.1, 0.07, 0.0], "other_optical_frequencies_cm-1": [14, 32, 36, 40, 61, 64, 73, 83, 84, 87, 91, 107, 129, 174, 177, 193, 195, 230, 231, 241, 320, 336, 417, 417, 436, 501, 517, 521], "highest_polar_longitudinal_frequency_cm-1": 519}, "ground_state": {"method": "r²SCAN+rVV10", "program": "dft", "energy_above_hull_meV_per_atom": 0, "magnetic_order": "none"}, "notes_on_the_results": {"notes": ["Of the 2.65 that the ions add to the mean permittivity, 0.72 comes from the vibration at 86 cm⁻¹ (kinetic energy 44% Cs, 40% S and 16% V), 0.64 from that at 90 cm⁻¹ (41% Cs, 40% S and 17% V) and 0.40 from that at 81 cm⁻¹ (51% Cs, 32% S and 16% V). The lowest vibration that adds 0.1 or more is at 43 cm⁻¹ (92% Cs), and adds 0.15. The polar vibrations' mean frequency, weighted by what each adds and taken over inverse squares, is 80 cm⁻¹.", "The lowest optical vibration's kinetic energy is 80% Cs and 18% S, and the highest one's 41% Li, 37% V and 22% S.", "The lowest frequency is too near zero to tell whether the crystal would distort, since for such a vibration a real one under 20 cm⁻¹ can't be told from an imaginary one.", "The structure's symmetry forbids piezoelectricity."]}, "run_times": {"this_property": ["r²SCAN+rVV10 finite-difference Γ-point phonons with their ground state (16 atoms, 40 k-points): 48 s on 16 vCPUs (AMD EPYC).", "r²SCAN DFPT permittivity and Born charges with their ground state (16 atoms, 40 k-points, further k-points of its own for the field's response): 20 s on 16 vCPUs (AMD EPYC).", "Together these used 18 vCPU-minutes."]}}